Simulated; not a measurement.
{"material": "amorphous Ge₃₅Sb₃₄Se₃₁", "family": "selector and phase-change alloys", "design": {"base": "Ge", "second": "Sb", "second_percent": 34, "third": "Se", "third_percent": 31, "fourth": null, "fourth_percent": 0}, "nominal_atomic_percent": {"Ge": 35.0, "Sb": 34.0, "Se": 31.0}, "method": "One cell of this glass, which learned potentials quenched from the melt and DFT then relaxed. One cell's values scatter about the glass's. The melts were cooled under a load, which was chosen to bring six trial glasses near their measured densities. So fast a quench leaves more disorder than a real glass has, and the composition may really crystallise or unmix. VASP then calculated the cells in r²SCAN+rVV10 at one k-point, without spin. A cell counts as relaxed if no force is over 0.15 eV/Å. A learned potential proposes how the ions follow a strain or a field, and directions in which it slides are pinned. That can leave one cell's modulus a fifth too high. The moduli are Voigt's averages, an upper bound. Neighbours are counted within 0.4 Å of the sum of their covalent radii but not across four-membered rings, and their means are over the atoms. The mean bond length averages each kind of bond's median. The formation energy is from the elements' crystals and molecules, whose runs had their own cutoff and k-meshes, with no correction. The electrons' responses are plain r²SCAN's. The spectrum is of independent electrons on a finer mesh, with the empty bands raised by HSE06's shift. Tauc's line is fitted where α is 100,000 to 400,000 per cm. The index is at 1550 nm, from that spectrum alone. The index leaves out the defects' absorption, below the Tauc gap or under 0.25 eV in r²SCAN. A nearly gapless cell's index can be a fifth from the others'.", "check_against_measurements": {"summary": "Against measurements on chalcogenide films and glasses, this method's mean error, and its root-mean-square error in a change, were: density 3% low and 4% (32 cases, and 1 with no value); Young's modulus 14% low and 20% (32 cases); index 7% high and 11% (18 cases); dielectric constant κ 4% high and 24% (8 cases, and 2 with no value); Tauc gap 22% low and 29% (27 cases). Over amorphous materials of all sorts, they were 1% high and 2% for 50 bond lengths, and 1% high and 13% for 53 coordination numbers. Between like materials the Tauc gap did no better than predicting no change. There were too few cases to judge dielectric constant κ. No formation energy or thermal conductivity was compared.", "properties": {"density": {"bar": "met", "least_change_taken_as_resolved": "10%"}, "Young's modulus": {"bar": "missed, with an error in a change of 20%, against a bar of 13% and 44% for predicting no change", "least_change_taken_as_resolved": "22%"}, "refractive index": {"bar": "missed, with an error in a change of 11%, against a bar of 3.5% and 22% for predicting no change", "least_change_taken_as_resolved": "13%"}, "mean bond length": {"bar": "missed, with an error in a change of 2.7% among films, against a bar of 2% and 22% for predicting no change", "least_change_taken_as_resolved": "4%"}, "mean coordination number": {"bar": "missed, with an error in a change of 13% (15% among films), against a bar of 10% and 69% for predicting no change", "least_change_taken_as_resolved": "17%"}}, "failed": {"Tauc gap, between like materials": "an error in a change of 29%, against a bar of 9% and 24% for predicting no change"}}, "atoms_in_the_cell": {"Ge": 35, "Sb": 34, "Se": 31}, "density_g_per_cm3": 5.38, "youngs_modulus_gpa": 36.102, "mean_coordination": 3.02, "mean_bond_length_angstrom": 2.61, "formation_energy_ev_per_atom": -0.019, "bulk_modulus_gpa": 27.259, "shear_modulus_gpa": 14.11, "failures": [], "structure_from_the_learned_potential": {"cubic_cell_side_angstrom": 14.134, "positions_angstrom": {"Ge": [[3.054, 12.992, 4.813], [10.554, 9.427, 6.855], [9.672, 11.744, 6.643], [7.615, 2.927, 11.404], [11.903, 3.878, 7.52], [0.375, 11.269, 11.195], [8.426, 5.649, 6.197], [4.333, 4.843, 6.466], [13.83, 0.358, 1.094], [13.632, 5.794, 13.078], [10.186, 1.106, 8.989], [4.65, 9.958, 3.94], [5.51, 5.436, 13.118], [6.357, 10.669, 2.379], [5.468, 7.837, 4.838], [0.227, 6.724, 2.501], [11.468, 13.844, 1.482], [5.808, 5.997, 3.128], [2.718, 13.91, 10.299], [0.991, 4.575, 7.605], [8.291, 12.303, 10.281], [7.065, 3.719, 9.095], [8.363, 2.166, 7.723], [12.98, 3.727, 0.248], [7.813, 6.007, 13.771], [2.62, 10.65, 12.142], [9.596, 7.917, 2.765], [8.807, 10.277, 2.448], [13.776, 0.77, 9.442], [12.709, 12.243, 12.641], [10.493, 3.197, 0.27], [7.341, 10.088, 13.198], [8.019, 6.199, 2.075], [4.678, 1.228, 7.507], [9.88, 0.77, 14.049]], "Sb": [[13.554, 9.036, 10.103], [9.042, 12.408, 4.129], [12.187, 11.254, 1.554], [9.048, 0.555, 11.344], [0.603, 8.26, 6.087], [7.326, 12.213, 7.759], [6.772, 9.347, 8.248], [4.383, 3.583, 8.824], [1.218, 10.934, 4.786], [11.872, 6.745, 11.252], [3.946, 6.18, 1.049], [6.432, 13.291, 2.849], [13.888, 4.067, 2.771], [2.037, 8.136, 9.324], [6.862, 0.846, 6.001], [13.013, 10.145, 7.478], [9.482, 8.755, 9.192], [9.245, 3.827, 2.593], [9.559, 4.596, 12.357], [10.924, 8.686, 13.177], [3.321, 13.857, 2.243], [6.417, 4.064, 4.967], [12.566, 11.464, 4.437], [11.615, 13.254, 7.779], [10.672, 7.184, 5.186], [2.67, 7.317, 12.011], [7.25, 0.055, 0.291], [5.249, 2.86, 12.648], [10.478, 0.715, 3.743], [0.541, 1.91, 13.268], [12.83, 0.038, 5.271], [6.505, 2.687, 1.079], [4.238, 2.42, 2.864], [2.42, 9.764, 2.465]], "Se": [[4.83, 11.61, 5.673], [0.305, 12.204, 0.465], [6.449, 11.178, 11.315], [1.784, 1.927, 10.046], [0.889, 0.772, 3.082], [1.423, 5.016, 11.875], [9.062, 11.261, 0.209], [4.385, 7.199, 6.859], [12.868, 6.06, 7.456], [3.053, 13.101, 12.471], [11.415, 3.067, 9.713], [0.954, 12.64, 9.2], [7.555, 8.676, 5.751], [2.703, 3.86, 1.259], [2.315, 7.358, 3.559], [11.138, 7.111, 1.099], [13.764, 2.67, 6.745], [8.378, 8.021, 12.426], [8.058, 5.848, 8.602], [0.363, 7.664, 0.282], [2.643, 0.672, 6.313], [4.879, 13.797, 9.318], [13.07, 8.222, 3.968], [2.241, 4.451, 5.42], [5.443, 9.685, 0.392], [11.512, 4.6, 3.796], [10.266, 10.962, 10.486], [9.826, 3.402, 6.231], [3.453, 10.237, 9.813], [5.021, 6.665, 11.127], [12.856, 0.528, 11.912]]}}, "structure_relaxed_by_dft": {"cubic_cell_side_angstrom": 14.125, "positions_angstrom": {"Ge": [[3.047, 13.158, 4.622], [10.638, 9.379, 6.82], [9.735, 11.698, 6.828], [7.592, 2.84, 11.339], [11.578, 4.222, 7.984], [0.396, 11.267, 11.205], [8.482, 5.367, 6.064], [4.29, 4.792, 6.36], [13.699, 0.403, 1.267], [13.725, 5.798, 12.97], [10.018, 0.857, 9.026], [4.721, 10.05, 3.946], [5.611, 5.504, 13.046], [6.588, 10.61, 2.476], [5.449, 7.879, 4.823], [0.139, 6.868, 2.319], [11.333, 13.816, 1.594], [5.847, 6.075, 3.064], [2.649, 13.977, 10.279], [1.064, 4.633, 7.67], [8.146, 12.016, 10.438], [7.067, 3.532, 8.997], [8.295, 1.922, 7.599], [12.992, 3.741, 0.175], [7.923, 5.988, 13.741], [2.764, 10.672, 11.849], [9.603, 8.005, 2.757], [9.119, 10.5, 2.563], [13.649, 0.922, 9.412], [12.717, 12.158, 12.737], [10.518, 3.174, 0.172], [7.367, 9.914, 13.285], [8.084, 6.218, 2.06], [4.668, 1.112, 7.408], [9.867, 0.743, 14.008]], "Sb": [[13.576, 9.023, 10.006], [8.672, 12.684, 4.627], [12.077, 11.258, 1.763], [8.892, 0.355, 11.387], [0.699, 8.124, 6.062], [7.296, 11.959, 7.919], [6.841, 9.122, 8.309], [4.395, 3.505, 8.708], [1.32, 11.15, 4.866], [11.947, 6.723, 11.132], [3.999, 6.173, 1.007], [6.272, 13.277, 2.538], [13.938, 4.086, 2.669], [2.1, 8.047, 9.418], [6.812, 0.842, 5.71], [13.136, 10.14, 7.373], [9.623, 8.555, 9.154], [9.33, 3.794, 2.524], [9.548, 4.529, 12.231], [11.09, 8.617, 13.201], [3.468, 13.814, 2.032], [6.291, 4.033, 4.778], [12.638, 11.663, 4.556], [11.637, 13.179, 7.958], [10.74, 7.179, 5.137], [2.787, 7.548, 12.218], [7.194, 0.117, 0.072], [5.187, 2.949, 12.528], [10.359, 0.743, 3.873], [0.472, 1.777, 13.304], [12.734, 0.265, 5.468], [6.455, 2.724, 0.962], [4.165, 2.412, 2.757], [2.456, 10.02, 2.462]], "Se": [[4.807, 11.784, 5.607], [0.257, 12.23, 0.595], [6.286, 10.887, 11.441], [1.711, 1.994, 10.043], [0.676, 1.15, 3.191], [1.675, 5.114, 12.004], [9.056, 11.219, 0.148], [4.313, 7.158, 6.787], [13.37, 6.336, 7.263], [3.07, 13.119, 12.426], [11.109, 2.764, 9.979], [0.881, 12.714, 9.215], [7.545, 8.667, 5.77], [2.691, 3.862, 1.132], [2.298, 7.531, 3.303], [11.136, 7.001, 1.117], [13.526, 2.827, 7.266], [8.528, 7.977, 12.402], [7.971, 5.671, 8.455], [0.177, 7.88, 0.025], [2.592, 0.741, 6.232], [4.825, 13.755, 9.307], [13.077, 8.302, 3.983], [2.155, 4.456, 5.4], [5.696, 9.247, 0.66], [11.584, 4.456, 3.795], [10.181, 10.726, 10.597], [9.851, 3.221, 6.302], [3.378, 10.27, 9.435], [5.114, 6.901, 11.168], [12.699, 0.454, 12.055]]}}, "run_times": ["melt and quench on a learned NEP in LAMMPS, and an anneal on PET-MAD-S 1.6, 6 runs (100 atoms): 986 to 1,136 s each on 4 vCPUs (AMD EPYC).", "r²SCAN+rVV10 relaxation in VASP, 6 runs (100 atoms): 330 to 997 s each on 16 vCPUs (AMD EPYC, Intel Xeon).", "r²SCAN response to a field in VASP, 4 runs (100 atoms): 2,647 to 3,670 s each on 16 vCPUs (AMD EPYC).", "r²SCAN+rVV10 elastic constants in VASP, 6 runs (100 atoms): 804 to 1,261 s each on 16 vCPUs (AMD EPYC, Intel Xeon).", "HSE06 levels in VASP, 4 runs (100 atoms): 147 to 191 s each on 16 vCPUs (AMD EPYC, Intel Xeon).", "r²SCAN optical spectrum in VASP, 4 runs (100 atoms): 525 to 797 s each on 16 vCPUs (AMD EPYC, Intel Xeon).", "r²SCAN+rVV10 force constants in VASP, 2 runs (100 atoms): 482 to 731 s each on 16 vCPUs (AMD EPYC)."]}